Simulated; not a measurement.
{"property": "capture of carriers at a defect's level", "host": "zinc-blende GaAs", "formula": "GaAs", "space_group": "F-43m", "defect": "Se on a site of As next to Si on a site of Ga", "symbol": "Se_As–Si_Ga", "level": "(+1/0)", "method": "Every value is calculated by DFT, and not measured, in our plane-wave PAW DFT code. Each is under its method's name: the screened hybrid HSE06; DD-r²SCAN, which is r²SCAN with a share of 1/ε∞ = 0.086 of unscreened exact exchange; the middle-range hybrid HISS; or plain r²SCAN, whose gap is too narrow. The cell has 216 sites, on r²SCAN's lattice, with one mean-value k-point and smooth cutoffs centred on 300 eV (HSE06 and HISS) and 450 eV (DD-r²SCAN and r²SCAN). The defect's runs and the band edges take large frozen cores for As. Each charge's start came from a search of many sites, shapes and spins in r²SCAN and HSE06, on an earlier build. HSE06 relaxed those starts. To find two states that a downhill path joins, one charge's structure is then given the other charge and relaxed. Each method relaxed both states at those spins, and followed each along the line through the minima, with closed shells kept unpolarised. Lower electronic states were searched for at both minima's structures, and not at the other points. The points take a looser SCF tolerance than the default, which moved a test's energy by under 0.2 meV. Where the carrier leaves its orbital on the defect, the difference of the two curves is extended as a straight line. Levels have Kumagai and Oba's correction (Phys. Rev. B 89, 195205), and count from that method's own band edges. The ions beyond the cell are added, as a second vibration that a point charge displaces, to the relaxation energies, Huang–Rhys factors, light, barriers and cross-sections. Cross-sections follow Alkauskas, Yan and Van de Walle (Phys. Rev. B 90, 075202), on each method's anharmonic curves. All take HSE06's electron–phonon coupling with the bands within 26 meV of the edge, uncorrected for the cell's charge, and a point charge's Sommerfeld factor at HSE06's harmonic mean mass. That analysis is by our own code. There is no spin–orbit coupling, dispersion term, vibrational entropy or narrowing of the gap by vibrations.", "lab_check": {"result": "This kind missed most of the marks that were set before it was compared with measurements. Only its levels passed. The figures are HSE06's, mostly for Si, Ge and GaN, and no gate oxide or silicon nitride was checked.", "levels": "Passed in HSE06 and DD-r²SCAN, and missed in the other two. 55 of 57 were found, and missed by 0.13 eV on average (10% of the gap), and by up to 0.67. DD-r²SCAN's missed by 0.13, HISS's by 0.18 and r²SCAN's by 0.28. Differences within a host missed by 0.14 eV, which is 90% of their mean size, though those over 0.2 eV had the right sign in 93% of pairs. The only three in oxides (Ga₂O₃ and ZnO) were all about 0.4 eV too shallow (34 to 71% of their depth). HSE06's gaps of GaN and AlN are 8% too narrow, and the other hybrids' 5 to 16% too wide. Oxides' gaps may be further off.", "relaxation_energies": "Missed. 20 were too large by 0.17 eV on average (53% of the measured mean), as an offset and not a factor, and the other hybrids' were larger still. In GaN about 0.07 eV of that comes from how the measured ones are defined. Changes within a host were good to 28%, and those over 0.1 eV had the right sign in 96% of pairs. Ten phonon energies were 37% too low, largely as they leave out the ions beyond the cell.", "light": "Missed. All 16 energies were too low, by 0.45 eV on average (17%; DD-r²SCAN's missed by 12% and HISS's by 11%) and by up to 1.3 in ZnO, though changes over 0.2 eV within a host all had the right sign. Ten widths in GaN were within 11% on average, but their order was unreliable.", "cross_sections": "Missed badly. 30 of 44 got a value. The 16 that release under three times their relaxation energy were off by a median factor of 10, and by up to 10⁵. The other 14 were off by a median factor of about 6,000, and by up to 10¹⁰ or more, nearly all too low, as were all 7 at attractive centres.", "barriers": "Missed. The cross-sections' own had a value for only 11, which missed by 0.02 eV on average, or as much as their size. Of the 16 classical barriers on the curves, 8 were under 0.1 eV, and the rest were 0.12 to 2.3 eV. So a high barrier or a small cross-section here doesn't show that the real capture is slow."}, "known_error": "A random sample, of 69 levels of 25 defects, was repeated in HSE06 in a cell about twice as large, at one k-point. In gaps over 2 eV the levels moved by 0.3% of the gap on average, the relaxation energies by 1.5% of their mean and the barriers by 5% of theirs. In narrower gaps those were 1.3%, 7% and 27%, the last mostly in a few cases. Cross-sections typically moved under twofold, but at worst by over 10⁵ (in Ge). By the later, fuller set of those repeats, about one in nine distances between the minima, and one in seven Huang–Rhys factors, moved by 10% or more. Searching 26 crossings in all coordinates changed their barriers by about 20% of their mean, and lowered 5 by over 0.1 eV. In a small cell, VASP's HSE06 repeated 172 sums of the two relaxation energies to 0.3% of their mean in the wider gaps, and to 0.5% in the narrower. In one more it ended in another electronic state, and was 55% higher. A barrier that rests on an extended curve is rough. Searching 61 defects again, with three times the random moves, found a lower state at 7 of their 183 stable charges (4%).", "definitions": "Q is the mass-weighted distance along the straight line from the higher charge's minimum (x = 0) to the lower's (x = 1). A charge's relaxation energy is its energy at the other's structure above its own minimum. Its phonon energy is from the cell's curvature along Q about that minimum, and its Huang–Rhys factor counts the phonons in its relaxation. A barrier on the curves is the least classical energy at which the two states meet, with the carrier at its band's edge. Tunnelling or a crossing off the line can make a real activation energy far lower, and a repulsive centre's field adds to it. Marcus's is (released − λ)²/4λ, for the mean relaxation energy λ, where the two are within twofold. A capture is inverted if it releases more than the final charge's relaxation energy. Light's energies are vertical ones, between the level and that band's edge. They're given where they lie in the gap and both charges keep the carrier on the defect, and don't show that it glows. A width is at half height, for a Gaussian. It takes one vibration along the line for all those in the cell, and so is narrower than they would give wherever soft and stiff ones both take part. A cross-section is for direct capture by many phonons alone, into one final structure, and is the coefficient over √(3kT/m), with the density-of-states mass. It leaves out capture through excited or hydrogen-like states, other vibrations, Auger capture and light, so a real one can be far larger. The carrier is taken to be in its band, though many oxides trap holes by themselves. A host's atom between the sites, with an empty site beside it, has sometimes just swung aside by about 1 Å, with its bonds whole. A small v is a vacancy.", "notes_with_values_in_HSE06_unless_they_name_another_method": ["Some of these results are doubtful; see the notes after them."], "band_gap_eV": {"HSE06": 1.35, "DD-r²SCAN": 1.35, "HISS": 1.72, "r²SCAN": 0.96}, "level_above_valence_band_eV": {"HSE06": 1.26, "DD-r²SCAN": 1.31, "HISS": 1.46, "r²SCAN": 1.09}, "distance_between_the_minima_u½Å": {"HSE06": 6.18, "DD-r²SCAN": 5.5, "HISS": 5.68, "r²SCAN": 5.14}, "longest_move_of_an_atom_Å": {"HSE06": 0.63, "DD-r²SCAN": 0.55, "HISS": 0.58, "r²SCAN": 0.51}, "part_of_each_relaxation_energy_from_ions_beyond_the_cell_eV": 0.01, "states": [{"charge": 1, "net_spin_μB": 1, "structure_in_HSE06": "One Si lies on a 4-fold site of Ga, with 3 As at 2.38 Å and 1 Se at 2.78 Å. One Se lies on a 4-fold site of As, with 3 Ga at 2.50 to 2.51 Å and 1 Si at 2.78 Å. Those two atoms are 2.78 Å apart.", "relaxation_energy_eV": {"HSE06": 0.62, "DD-r²SCAN": 0.54, "HISS": 0.62, "r²SCAN": 0.45}, "phonon_energy_meV": {"HSE06": 12, "DD-r²SCAN": 12, "HISS": 13, "r²SCAN": 12}, "Huang_Rhys_factor": {"HSE06": 51.0, "DD-r²SCAN": 43.0, "HISS": 47.0, "r²SCAN": 38.0}}, {"charge": 0, "net_spin_μB": 0, "structure_in_HSE06": "One Si lies on a 4-fold site of Ga, with 3 As at 2.44 to 2.45 Å and 1 Se at 3.13 Å. One Se lies 0.81 Å from a 4-fold site of As, with 3 Ga at 2.44 Å and 1 Si at 3.13 Å. Those two atoms are 3.13 Å apart.", "relaxation_is_a_rough_one_from_an_extended_curve_in": "DD-r²SCAN and r²SCAN", "relaxation_energy_eV": {"HSE06": 0.27, "DD-r²SCAN": 0.26, "HISS": 0.33, "r²SCAN": 0.17}, "phonon_energy_meV": {"HSE06": 9, "DD-r²SCAN": 9, "HISS": 10, "r²SCAN": 8}, "Huang_Rhys_factor": {"HSE06": 29.0, "DD-r²SCAN": 26.0, "HISS": 32.0, "r²SCAN": 19.0}}], "electron_capture": {"reaction": "Se_As–Si_Ga(+1) + e⁻ → Se_As–Si_Ga(0)", "centre": "attractive", "energy_released_eV": {"HSE06": 0.09, "DD-r²SCAN": 0.04, "HISS": 0.25, "r²SCAN": -0.14}, "barrier_on_the_curves_eV": {"HSE06": 0.06, "DD-r²SCAN": 0.07, "HISS": 0.01, "r²SCAN": 0.17}, "Marcus's_barrier_eV": {"HISS": 0.03}, "absorbed_light_that_frees_the_carrier_eV": {"HSE06": 0.71, "DD-r²SCAN": 0.58, "HISS": 0.87, "r²SCAN": 0.31}, "doubts_on_the_cross_section": "With the coupling at Se_As–Si_Ga(+1) instead, HSE06 gives 2.1e-15 cm².", "direct_multiphonon_cross_section_at_300_K_cm²": {"HSE06": 2.8e-14, "DD-r²SCAN": 9.4e-15, "HISS": 2.3e-13, "r²SCAN": 6.8e-17}, "its_range_among_the_hybrids_in_decades": 1.4, "in_HSE06": {"coupling_eV_per_u½Å": 0.032, "coupling_taken_at": "Se_As–Si_Ga(0)", "Sommerfeld_factor_at_300_K": 3.2, "coefficient_at_300_K_cm³_per_s": 1.3e-06, "cross_section_cm²": {"150 K": 9.5e-15, "450 K": 3.2e-14}, "its_activation_energy_near_300_K_eV": 0.02}}, "hole_capture": {"reaction": "Se_As–Si_Ga(0) + h⁺ → Se_As–Si_Ga(+1)", "centre": "neutral", "energy_released_eV": {"HSE06": 1.26, "DD-r²SCAN": 1.31, "HISS": 1.46, "r²SCAN": 1.09}, "barrier_rests_on_an_extended_curve_in": "HSE06, DD-r²SCAN, HISS and r²SCAN", "barrier_on_the_curves_eV": {"HSE06": 0.17, "DD-r²SCAN": 0.24, "HISS": 0.29, "r²SCAN": 0.16}, "Marcus's_barrier_eV": {"HISS": 0.51}, "emitted_light_eV": {"HSE06": 0.64, "DD-r²SCAN": 0.77, "HISS": 0.84, "r²SCAN": 0.65}, "its_width_at_0_K_eV": {"HSE06": 0.21, "DD-r²SCAN": 0.21, "HISS": 0.22, "r²SCAN": 0.2}, "direct_multiphonon_cross_section_at_300_K_cm²": {"HSE06": 8e-17, "DD-r²SCAN": 4.9e-18, "HISS": 1.2e-18, "r²SCAN": 7.2e-17}, "its_range_among_the_hybrids_in_decades": 1.8, "in_HSE06": {"coupling_eV_per_u½Å": 0.0084, "coupling_taken_at": "Se_As–Si_Ga(+1)", "Sommerfeld_factor_at_300_K": 1.0, "coefficient_at_300_K_cm³_per_s": 1.2e-09, "cross_section_cm²": {"150 K": 1.2e-18, "450 K": 3.9e-16}, "its_activation_energy_near_300_K_eV": 0.12}}, "agreement_between_methods": {"the_level_lies": {"in the gap's upper half": "HSE06, DD-r²SCAN and HISS", "outside the gap": "r²SCAN"}, "the_lower_barrier_on_the_curves_is": {"the electron's": "HSE06, DD-r²SCAN and HISS", "neither, within 0.05 eV or both too high": "r²SCAN"}, "the_electron's_capture_is": {"not inverted": "HSE06, DD-r²SCAN, HISS and r²SCAN"}, "the_hole's_capture_is": {"inverted": "HSE06, DD-r²SCAN, HISS and r²SCAN"}, "range_of_λ_among_the_hybrids_as_percent_of_its_mean": 18}, "atoms_in_HSE06": {"orbital_that_takes_the_carrier": "By Löwdin's projections at x = 0.5 and one k-point, which can make like atoms differ, it has 39% on Si1 (mostly p) and 17% on Se1 (mostly p), and 9% on the half of the atoms that is furthest from the defect.", "bonds_and_near_distances_that_change_most_Å_from_+1_to_0": ["Si1–Se1 2.781 → 3.128", "Ga3–Se1 2.508 → 2.441", "Ga2–Se1 2.501 → 2.435", "Ga1–Se1 2.501 → 2.435", "As3–Si1 2.384 → 2.446", "As1–Si1 2.377 → 2.436"], "columns": "atom | place at x = 0, in Å from the defect's middle | move to x = 1, in Å | moments at x = 0 and 1, in μB | Bader charges likewise", "nearest_atoms": ["Si1 | 0.82 0.80 -0.80 | -0.16 -0.17 0.17 | 0.33 0.00 | 0.98 0.74", "Se1 | -0.82 -0.80 0.80 | -0.36 -0.36 0.36 | 0.17 0.00 | -0.80 -0.88", "As1 | 2.15 2.16 0.62 | -0.01 -0.01 -0.06 | 0.06 0.00 | -0.87 -0.86", "As2 | 2.15 -0.62 -2.16 | -0.01 0.06 0.01 | 0.06 0.00 | -0.87 -0.86", "As3 | -0.62 2.14 -2.14 | 0.06 -0.01 0.01 | 0.05 0.00 | -0.87 -0.85", "Ga1 | -2.22 -2.21 -0.72 | -0.03 -0.03 -0.02 | 0.02 0.00 | 0.86 0.89", "Ga2 | -2.22 0.72 2.21 | -0.03 0.02 0.03 | 0.02 0.00 | 0.86 0.89", "Ga3 | 0.72 -2.20 2.20 | 0.02 -0.03 0.03 | 0.01 0.00 | 0.87 0.89", "As4 | -0.73 -3.57 3.57 | 0.02 -0.04 0.04 | 0.01 0.00 | -0.80 -0.79"]}, "curves_in_HSE06": {"columns": "x | Q in u½Å | the cell's energy in eV above its own minimum, of Se_As–Si_Ga(+1) | of Se_As–Si_Ga(0). Brackets mark a point that the curve leaves out, as one charge's electrons are changing their state there or before it, and a dash one that wasn't obtained.", "points": ["-1.89 | -11.68 | 2.414 | –", "-1.41 | -8.73 | 1.167 | (1.462)", "-0.94 | -5.78 | 0.481 | (0.827)", "-0.46 | -2.83 | 0.126 | (0.476)", "0.00 | 0.00 | 0.000 | 0.256", "0.17 | 1.03 | 0.018 | 0.188", "0.33 | 2.06 | 0.074 | 0.127", "0.50 | 3.09 | 0.163 | 0.075", "0.67 | 4.12 | 0.283 | 0.035", "0.83 | 5.15 | 0.431 | 0.009", "1.00 | 6.18 | 0.602 | 0.000", "1.48 | 9.13 | 1.219 | 0.102", "1.95 | 12.08 | (1.948) | 0.537", "2.42 | 14.94 | – | 1.475", "2.77 | 17.15 | – | 2.608"]}, "host_crystal": {"primitive_cell_Å": ["2.8340 -2.8341 0.0000", "-2.8340 0.0000 -2.8340", "2.8340 2.8341 0.0000"], "supercell_matrix": [[3, 6, 3], [3, 0, 3], [3, 0, -3]], "nearest_image_Å": 17, "means_over_directions_in_r²SCAN": {"optical_permittivity": 11.67, "static_permittivity": 13.6, "mean_longitudinal_optical_phonon_meV": 36}, "masses_of_one_band_and_valley_in_HSE06": {"electron": {"density_of_states": 0.061, "harmonic_mean": 0.061}, "hole": {"density_of_states": 0.58, "harmonic_mean": 0.13}}}, "notes_on_the_results": {"notes_with_values_in_HSE06_unless_they_name_another_method": ["Se_As–Si_Ga(+1) is never the lowest charge (a negative U), by at least 0.06 eV: +2 and 0 are equal at 1.07 eV from the valence band's edge.", "This Se_As–Si_Ga(0) lies 0.24 eV above the lowest that was found at that charge, and so is metastable. The level between the two charges' lowest states is at 1.02 eV from the valence band's edge.", "In the search for starts this pair at +1 and 0 lay above its separated parts at every Fermi level, so there it isn't bound, and would last only while they can't move.", "In HSE06 an atom moves by over 0.6 Å, so one straight vibration describes the change only roughly.", "In r²SCAN the level lies outside the gap, so one of the two charges would give up its carrier to a band.", "In this host bonds that should be equal can come out slightly unequal. "]}, "run_times": ["HSE06 relaxation and search for lower electronic states in our DFT code, 4 runs (216 atoms): 30 to 38 s each on one H100.", "HSE06 in our DFT code: both charges' relaxations, the points of both curves, and the searches for lower electronic states (216 atoms): 274 s on one H100.", "HSE06 relaxation of the perfect supercell, and band edges in the primitive cell, in our DFT code (216 atoms): 13 s on one H200.", "HSE06 electron–phonon couplings with the band edges in our DFT code (216 atoms): 195 s on one H100.", "DD-r²SCAN in our DFT code: both charges' relaxations, the points of both curves, and the searches for lower electronic states (216 atoms): 547 s on one H100.", "DD-r²SCAN relaxation of the perfect supercell, and band edges in the primitive cell, in our DFT code (216 atoms): 23 s on one H100.", "HISS in our DFT code: both charges' relaxations, the points of both curves, and the searches for lower electronic states (216 atoms): 355 s on one H100.", "HISS relaxation of the perfect supercell, and band edges in the primitive cell, in our DFT code (216 atoms): 24 s on one H100.", "r²SCAN in our DFT code: both charges' relaxations, the points of both curves, and the searches for lower electronic states (216 atoms): 3,066 s on 32 vCPUs (Intel Xeon 6975P-C).", "r²SCAN relaxation of the perfect supercell, and band edges in the primitive cell, in our DFT code (216 atoms): 41 s on 32 vCPUs (AMD EPYC)."]}